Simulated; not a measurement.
{"title": "The residual resistivity of ZrN (rock salt) with Ta on sites of Zr, 12.0 for each 100 of all its sites, which is 24% of its Zr sites", "composition, at.%": {"Zr": 38.0, "N": 50.0, "Ta": 12.0}, "the perfect crystal": "ZrN (rock salt), Fm-3m (225)", "series": ["The residual resistivity of ZrN (rock salt) with Ta on sites of Zr", "The residual resistivity of ZrN (rock salt) with defects, about 12 for each 100 of all the crystal's sites", "The residual resistivity of nitrides with Ta on sites of the other element, about 12 for each 100 of all the crystal's sites"], "method": "The Kubo–Greenwood formula, summed by our own script on the levels and velocities of plane-wave PAW DFT in VASP 6.6.1, in r²SCAN, PBEsol and LDA, all on structures that PBEsol relaxed at 520 eV on 2×2×2 k-points. Each method has one self-consistent run on each cell, on 8 other inequivalent k-points, at 400 eV, with a Gaussian smearing of 0.1 eV and the PBE PAW datasets N, Zr_sv and Ta. The runs have no spin, and no moments were tried. A periodic cell conducts perfectly by itself, so each one's conductivity, as a mean over directions, was summed with an added scattering rate η of 0.1 to 0.5 eV (a Lorentzian's half width), and fitted to 1/(ρ + aη) + cη. The result is the cells' mean ρ, and the extrapolation is our own. The atoms are at rest, so it leaves out phonons, as well as grain boundaries, surfaces, spin–orbit coupling and localisation beyond the cell.", "structures found by": "Three supercells of different shapes each had 104 Zr and 104 N sites. In each, 25 random Zr atoms were replaced by Ta. Each cell was shaken and relaxed on the learned potential PET-MAD, and PBEsol then relaxed its atoms and its cell. The disorder is frozen in, and wasn't annealed. We didn't calculate whether the crystal would hold so much, or would hold it in this form, so a real film may instead have other defects, clusters or a second phase.", "our tests": "We compared about 680 of our results with about 3 defects for each 100 sites, in PBEsol, with the dilute limit by another method and program, which they needn't match exactly. In hosts with ample carriers, about 530 defects with no spin gave a median of 0.99 times that limit, with four fifths between 0.78 and 1.22 times, and all between 0.3 and 2.5. Another 70 weak scatterers, whose limit is under 5 µΩ·cm, gave 0.8 to 2.3 times, and 34 that were run with spin 0.2 to 1.9. In semimetals and other hosts with few carriers, 46 gave 0.1 to 3.3 times. That leaves out the cases that we call unresolved and ten whose guests lay in another place, and no larger amount was compared. The functionals share these errors, so their spread is no bound on them.", "lab check": "This method narrowly passed its lab check on crystals. r²SCAN (or PBEsol, for three with moments) was off by a factor of 1.32 on average, where our limit for passing is 1.35, against the measured residual resistivities of 21 crystals with 2 to 26% of vacancies or solutes. It gave 0.6 to 1.3 times the measured value, but 3.5 times for one nitride whose perfect crystal is unstable. It put in the right order all ten pairs that differ only in amount, and whose measured values differ by over 20%. None had interstitials or exchanged atoms, and none was of NiAl, TiN, Ru, Mo, Rh or Ir.", "doubts": ["Some of these results are doubtful; see the notes after them."], "results": {"r²SCAN": {"the residual resistivity, in µΩ·cm": 8.2, "the same from each cell alone, µΩ·cm": [8.3, 8.6, 7.8], "the same from η of 0.2 to 0.6 eV, µΩ·cm": 9.1, "the same for the perfect crystal, which should give zero, µΩ·cm": 0.1, "states at the Fermi level, per eV and atom": 0.34, "the perfect crystal's states there": 0.31}, "PBEsol": {"the residual resistivity, in µΩ·cm": 7.1, "the same from each cell alone, µΩ·cm": [7.3, 7.4, 6.7], "the same from η of 0.2 to 0.6 eV, µΩ·cm": 7.8, "the same for the perfect crystal, which should give zero, µΩ·cm": 0.1, "states at the Fermi level, per eV and atom": 0.35, "the perfect crystal's states there": 0.32}, "LDA": {"the residual resistivity, in µΩ·cm": 7.2, "the same from each cell alone, µΩ·cm": [7.3, 7.4, 6.7], "the same from η of 0.2 to 0.6 eV, µΩ·cm": 7.9, "the same for the perfect crystal, which should give zero, µΩ·cm": 0.1, "states at the Fermi level, per eV and atom": 0.35, "the perfect crystal's states there": 0.32}}, "the methods' range, as % of their mean": 15, "the resistivity over the number of defects for each 100 of all the sites, µΩ·cm": {"r²SCAN": 0.68, "PBEsol": 0.59, "LDA": 0.6}, "each element's rough share of the states at the Fermi level within the atoms' spheres, in r²SCAN, %": {"Zr": 51, "N": 17, "Ta": 31}, "the relaxed cells, in PBEsol": {"density, g/cm³": 9.2, "the perfect crystal's density, g/cm³": 7.4, "swelling over the perfect crystal with as many sites, % by volume (unsure by 0.5 points or more)": -3.1, "the largest principal strain of any cell against the perfect crystal, at equal volumes, % (unsure by up to 2 points)": 0.2, "rms move of the atoms from their sites, Å": 0.04, "shortest and typical distance from an atom of the first element to the nearest of the second, Å": {"Ta–Ta": [3.05, 3.14], "Ta–Zr": [3.08, 3.15], "Ta–N": [2.15, 2.2], "Zr–Zr": [3.13, 3.17], "Zr–N": [2.22, 2.25], "N–N": [2.97, 3.11]}}, "the first cell": {"vectors, Å": [[6.765, -9.014, 6.765], [-11.261, -6.759, -0.01], [4.499, -6.767, -11.273]], "atoms, Å": [["N", -2.31, -17.94, -4.57], ["N", -2.25, -9.01, -9.02], ["N", 6.75, -15.71, -2.31], ["N", 8.96, -13.53, -2.3], ["N", 0.0, -18.02, -2.25], ["N", 2.23, -11.23, -6.77], ["N", 4.45, -9.02, -6.78], ["N", -4.51, -13.49, -6.78], ["N", -0.01, -15.78, -4.49], ["N", 2.32, -13.51, -4.44], ["N", 4.54, -11.3, -4.51], ["N", -4.45, -15.87, -4.54], ["N", 2.27, -15.73, -2.2], ["N", 4.52, -13.53, -2.26], ["N", 6.75, -11.3, -2.3], ["N", -2.23, -15.79, -2.32], ["N", -4.48, -9.02, -6.76], ["N", 4.47, -15.74, 0.02], ["N", 6.72, -13.55, -0.08], ["N", -2.24, -18.04, -0.02], ["N", -2.24, -11.26, -6.75], ["N", 0.03, -9.05, -6.78], ["N", 2.24, -6.82, -6.73], ["N", -6.73, -11.26, -6.75], ["N", -2.25, -13.51, -4.53], ["N", -0.02, -11.26, -4.55], ["N", 2.25, -8.98, -4.56], ["N", 4.47, -6.78, -4.51], ["N", -4.46, -11.26, -4.56], ["N", 0.06, -13.52, -2.21], ["N", 2.26, -11.31, -2.25], ["N", 4.52, -9.02, -2.27], ["N", -4.48, -13.54, -2.27], ["N", 0.07, -15.74, 0.01], ["N", 2.27, -13.59, -0.04], ["N", 4.51, -11.3, -0.01], ["N", -4.48, -15.79, -0.02], ["N", -4.47, -6.76, -4.55], ["N", 4.51, -13.59, 2.19], ["N", 6.76, -11.28, 2.27], ["N", -2.23, -15.79, 2.25], ["N", -2.25, -9.07, -4.52], ["N", 0.0, -6.76, -4.54], ["N", 2.25, -4.56, -4.49], ["N", -6.74, -9.02, -4.45], ["N", -2.25, -11.27, -2.32], ["N", -0.02, -9.01, -2.28], ["N", 2.25, -6.77, -2.3], ["N", -6.76, -11.2, -2.2], ["N", -2.19, -13.52, -0.01], ["N", 0.0, -11.31, -0.02], ["N", 2.25, -9.02, 0.0], ["N", 4.52, -6.73, 0.02], ["N", -4.56, -11.26, -0.02], ["N", 0.02, -13.53, 2.26], ["N", 2.26, -11.28, 2.29], ["N", 4.52, -9.02, 2.27], ["N", -4.49, -13.53, 2.25], ["N", -6.76, -6.75, -2.22], ["N", 2.21, -13.48, 4.48], ["N", 4.51, -11.25, 4.51], ["N", -4.49, -15.81, 4.5], ["N", -4.57, -9.01, -2.27], ["N", -2.27, -6.74, -2.32], ["N", 0.0, -4.48, -2.28], ["N", -9.05, -9.02, -2.21], ["N", -2.28, -9.02, -0.01], ["N", -0.01, -6.76, 0.0], ["N", 2.28, -4.44, 0.04], ["N", -6.8, -9.05, -0.02], ["N", -2.26, -11.27, 2.24], ["N", 0.0, -9.02, 2.27], ["N", 2.26, -6.72, 2.28], ["N", -6.8, -11.26, 2.27], ["N", -2.22, -13.54, 4.51], ["N", 0.06, -11.34, 4.5], ["N", 2.26, -9.03, 4.55], ["N", 4.52, -6.74, 4.55], ["N", -0.05, -18.02, -6.77], ["N", -6.77, -4.56, -0.05], ["N", 6.77, -18.01, -4.54], ["N", 8.96, -15.69, -4.5], ["N", -0.07, -20.29, -4.51], ["N", -4.56, -6.73, -0.02], ["N", -2.24, -4.49, -0.03], ["N", 0.06, -2.25, -0.05], ["N", -8.99, -6.8, -0.01], ["N", -4.52, -9.01, 2.25], ["N", -2.25, -6.75, 2.26], ["N", 0.05, -4.5, 2.25], ["N", -4.51, -15.82, -9.08], ["N", 2.25, -15.77, -6.75], ["N", 4.52, -13.55, -6.71], ["N", 6.78, -11.26, -6.77], ["N", -2.26, -15.83, -6.75], ["N", 2.24, -18.04, -4.5], ["N", 4.54, -15.72, -4.49], ["N", 6.76, -13.62, -4.47], ["N", -2.26, -13.53, -9.07], ["N", 0.01, -11.26, -8.99], ["N", 2.25, -9.01, -8.99], ["N", 4.49, -6.77, -9.02], ["N", -4.53, -11.27, -8.98], ["N", -0.01, -13.47, -6.76], ["Zr", 6.77, -13.5, -6.72], ["Zr", 2.24, -20.3, -4.51], ["Zr", 4.52, -18.03, -4.52], ["Zr", -0.02, -13.52, -9.02], ["Zr", 2.26, -11.26, -9.02], ["Zr", 4.51, -9.02, -9.03], ["Zr", -0.02, -15.77, -6.75], ["Zr", 2.25, -13.51, -6.74], ["Zr", 4.51, -11.28, -6.75], ["Zr", -0.03, -18.03, -4.51], ["Zr", 2.27, -15.77, -4.49], ["Zr", -0.02, -20.28, -2.25], ["Zr", 2.26, -18.02, -2.24], ["Zr", 4.51, -15.75, -2.25], ["Zr", -4.5, -13.53, -9.04], ["Zr", -2.26, -11.27, -9.03], ["Zr", 0.0, -9.01, -9.02], ["Zr", 2.23, -6.76, -9.02], ["Zr", -4.49, -15.79, -6.78], ["Zr", -2.26, -13.51, -6.78], ["Zr", 4.5, -6.76, -6.76], ["Zr", 0.0, -13.52, -4.51], ["Zr", 2.27, -11.27, -4.51], ["Zr", 4.5, -9.03, -4.53], ["Zr", -2.27, -18.05, -2.3], ["Zr", 0.02, -15.76, -2.24], ["Zr", 4.51, -11.31, -2.27], ["Zr", 0.03, -18.03, 0.01], ["Zr", 6.76, -11.3, -0.01], ["Zr", -2.24, -9.01, -6.76], ["Zr", -0.02, -6.78, -6.77], ["Zr", 2.24, -4.53, -6.76], ["Zr", -4.5, -13.52, -4.53], ["Zr", 0.0, -9.01, -4.54], ["Zr", -4.48, -15.79, -2.29], ["Zr", -2.22, -13.53, -2.27], ["Zr", 0.01, -11.27, -2.27], ["Zr", 2.25, -9.02, -2.27], ["Zr", 4.51, -6.74, -2.25], ["Zr", -2.22, -15.78, -0.02], ["Zr", 2.26, -11.31, 0.0], ["Zr", 4.51, -9.02, 0.0], ["Zr", -2.24, -18.04, 2.27], ["Zr", 0.03, -15.77, 2.25], ["Zr", 2.26, -13.54, 2.23], ["Zr", 4.51, -11.29, 2.26], ["Zr", -6.76, -11.28, -4.5], ["Zr", -4.49, -9.0, -4.53], ["Zr", 0.0, -4.52, -4.53], ["Zr", -4.51, -11.27, -2.27], ["Zr", -2.27, -9.0, -2.28], ["Zr", -0.01, -6.76, -2.29], ["Zr", 2.25, -4.5, -2.23], ["Zr", -4.49, -13.51, -0.01], ["Zr", -2.25, -11.27, -0.02], ["Zr", -0.01, -9.02, -0.01], ["Zr", 2.26, -6.74, 0.0], ["Zr", -4.49, -15.79, 2.25], ["Zr", -2.23, -13.53, 2.26], ["Zr", 0.01, -11.29, 2.25], ["Zr", 2.26, -9.01, 2.27], ["Zr", 4.5, -6.74, 2.27], ["Zr", -2.23, -15.8, 4.52], ["Zr", 4.5, -9.01, 4.53], ["Zr", -4.53, -6.76, -2.27], ["Zr", -2.25, -4.49, -2.28], ["Zr", -4.55, -9.0, -0.01], ["Zr", -2.27, -6.76, -0.02], ["Zr", 0.02, -4.49, -0.01], ["Zr", -4.53, -11.26, 2.25], ["Zr", -2.25, -9.01, 2.26], ["Zr", 0.01, -6.75, 2.27], ["Zr", -4.5, -13.51, 4.51], ["Zr", -2.24, -11.27, 4.51], ["Zr", 0.02, -9.04, 4.54], ["Zr", -4.51, -4.47, -0.02], ["Zr", -2.25, -2.23, 0.0], ["Zr", 0.0, -0.01, 0.0], ["Zr", -6.78, -9.02, 2.24], ["Ta", 6.74, -15.85, -4.52], ["Ta", 8.98, -13.46, -4.52], ["Ta", -2.27, -18.07, -6.73], ["Ta", 4.55, -13.49, -4.51], ["Ta", 6.75, -11.37, -4.5], ["Ta", 6.77, -13.49, -2.31], ["Ta", 0.03, -11.26, -6.76], ["Ta", 2.23, -9.02, -6.78], ["Ta", -2.23, -15.69, -4.53], ["Ta", 2.26, -13.53, -2.23], ["Ta", 2.27, -15.78, 0.01], ["Ta", 4.52, -13.52, 0.0], ["Ta", -4.52, -11.28, -6.77], ["Ta", -2.24, -11.32, -4.53], ["Ta", 2.27, -6.77, -4.51], ["Ta", 0.01, -13.53, 0.0], ["Ta", -2.28, -6.78, -4.54], ["Ta", -0.01, -13.53, 4.51], ["Ta", 2.28, -11.25, 4.51], ["Ta", -6.77, -8.99, -2.22], ["Ta", -0.04, -2.27, -2.26], ["Ta", -6.77, -11.29, 0.0], ["Ta", 2.26, -4.52, 2.23], ["Ta", -8.98, -8.99, -0.02], ["Ta", -6.78, -6.8, -0.01]]}, "notes_on_the_results": {"doubts": ["Spin–orbit coupling, which these values lack, could matter for so weak a scatterer, as the cells have 5d atoms. We haven't sized it here, but in our other runs it raised some such defects' resistivities in other hosts by half or more."]}, "run_times": ["relaxations with the learned potential PET-MAD, and not DFT, 4 runs (208 atoms): 28 to 49 s each on 4 vCPUs (AMD EPYC).", "PBEsol relaxation, in VASP, 5 runs (208 atoms): 645 to 7,407 s each on 32 vCPUs (AMD EPYC, Intel Xeon).", "r²SCAN single point with optical matrix elements, in VASP, 6 runs (208 atoms): 1,809 to 3,549 s each on 32 vCPUs (AMD EPYC, Intel Xeon).", "PBEsol single point with optical matrix elements, in VASP, 6 runs (208 atoms): 1,477 to 3,000 s each on 32 vCPUs (AMD EPYC, Intel Xeon).", "LDA single point with optical matrix elements, in VASP, 6 runs (208 atoms): 1,755 to 5,346 s each on 32 vCPUs (AMD EPYC, Intel Xeon)."]}